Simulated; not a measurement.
{"material": "amorphous Hf₄₃Al₃₂Ti₂₅ oxide", "family": "amorphous high-κ oxides", "design": {"base": "Hf", "second": "Al", "second_percent": 32, "third": "Ti", "third_percent": 25, "fourth": null, "fourth_percent": 0, "nitrogen": 0}, "nominal_atomic_percent": {"Al": 11.27, "Hf": 15.14, "O": 64.79, "Ti": 8.8}, "method": "One cell of this glass, which learned potentials quenched from the melt and DFT then relaxed. One cell's values scatter about the glass's. Springs kept the hot anions from pairing. So fast a quench leaves more disorder than a real glass has, and the composition may really crystallise or unmix. VASP then calculated the cells in r²SCAN+rVV10 at one k-point, without spin. A cell counts as relaxed if no force is over 0.15 eV/Å. A learned potential proposes how the ions follow a strain or a field, and directions in which it slides are pinned. That can leave one cell's modulus a fifth too high. The moduli are Voigt's averages, an upper bound. Neighbours are counted within 1.32 times the cation's usual distance to its three nearest anions, and their means are over the cations. The mean bond length averages each kind of bond's median. The formation energy is from the elements' crystals and molecules, whose runs had their own cutoff and k-meshes, with no correction. The electrons' responses are plain r²SCAN's. The spectrum is of independent electrons on a finer mesh, with the empty bands raised by HSE06's shift. Tauc's line is fitted where α is 30,000 to 200,000 per cm, and no gap is given where it ends well below the cells' lowest transitions. The index is at 633 nm, from ε∞ in a finite field, with that spectrum's dispersion.", "check_against_measurements": {"summary": "Against measurements on dense films and bulk glasses of oxides and oxynitrides, this method's mean error, and its root-mean-square error in a change, were: density 1% low and 5% (45 cases); Young's modulus 18% low and 21% (29 cases); index 1% high and 3% (34 cases); dielectric constant κ 3% low and 37% (76 cases); Tauc gap 13% low and 23% (31 cases, and 1 with no value). Over amorphous materials of all sorts, they were 1% high and 2% for 50 bond lengths, and 1% high and 13% for 53 coordination numbers. No formation energy or thermal conductivity was compared.", "properties": {"density": {"bar": "met", "least_change_taken_as_resolved": "12%"}, "Young's modulus": {"bar": "missed, with an error in a change of 21% (23% among films), against a bar of 11% and 64% for predicting no change", "least_change_taken_as_resolved": "26%"}, "refractive index": {"bar": "missed, with an error in a change of 4.1% among films, against a bar of 3.5% and 19% for predicting no change", "least_change_taken_as_resolved": "7%"}, "dielectric constant κ": {"bar": "missed, with an error in a change of 37% (45% among films), against a bar of 15% and 90% for predicting no change", "least_change_taken_as_resolved": "57%"}, "Tauc gap": {"bar": "missed, with an error in a change of 23%, against a bar of 9% and 39% for predicting no change", "least_change_taken_as_resolved": "26%"}, "mean bond length": {"bar": "missed, with an error in a change of 2.7% among films, against a bar of 2% and 22% for predicting no change", "least_change_taken_as_resolved": "4%"}, "mean coordination number": {"bar": "missed, with an error in a change of 13% (15% among films), against a bar of 10% and 69% for predicting no change", "least_change_taken_as_resolved": "17%"}}}, "atoms_in_the_cell": {"Al": 12, "Hf": 15, "O": 64, "Ti": 8}, "density_g_per_cm3": 6.513, "youngs_modulus_gpa": 137.127, "mean_coordination": 5.714, "mean_bond_length_angstrom": 1.988, "formation_energy_ev_per_atom": -3.448, "static_dielectric_constant": 17.68, "refractive_index": 2.062, "tauc_gap_ev": 4.183, "bulk_modulus_gpa": 134.713, "shear_modulus_gpa": 51.538, "electronic_dielectric_constant": 4.106, "hse06_gap_between_levels_at_gamma_ev": 4.263, "failures": [], "structure_from_the_learned_potential": {"cubic_cell_side_angstrom": 10.422, "positions_angstrom": {"Al": [[7.336, 8.18, 3.04], [9.026, 8.828, 0.923], [4.648, 1.029, 6.333], [10.026, 9.388, 8.497], [8.892, 5.941, 3.059], [0.325, 6.868, 1.043], [7.073, 0.585, 4.857], [4.498, 9.345, 4.033], [3.185, 6.934, 5.629], [9.28, 5.618, 5.964], [2.47, 8.899, 9.505], [8.434, 8.984, 5.951]], "Hf": [[3.242, 1.7, 2.21], [1.348, 1.792, 9.026], [1.916, 4.313, 0.256], [9.433, 2.025, 6.143], [1.981, 8.947, 2.372], [1.508, 5.086, 3.463], [4.599, 1.085, 9.595], [5.267, 6.09, 3.812], [6.701, 3.749, 7.004], [1.44, 9.523, 5.602], [4.773, 7.534, 10.385], [1.49, 6.424, 8.102], [6.461, 6.88, 6.979], [7.087, 3.295, 3.947], [6.968, 0.608, 1.524]], "O": [[5.064, 1.474, 1.125], [3.928, 4.792, 10.008], [1.875, 7.733, 6.469], [2.987, 5.587, 6.911], [2.978, 2.302, 10.377], [5.566, 4.15, 2.766], [6.265, 2.176, 5.744], [1.4, 6.179, 10.18], [0.116, 5.094, 1.685], [6.462, 1.387, 3.285], [8.512, 3.912, 5.717], [0.817, 2.208, 7.153], [1.517, 6.942, 2.486], [4.396, 6.309, 1.774], [10.066, 9.204, 6.697], [3.111, 8.565, 0.702], [6.345, 5.815, 0.355], [8.245, 0.424, 6.3], [0.425, 8.689, 0.911], [7.197, 8.983, 1.419], [8.522, 9.147, 9.426], [5.389, 0.45, 7.845], [5.229, 9.491, 9.997], [1.948, 4.116, 8.628], [0.522, 9.437, 3.794], [3.776, 2.661, 7.005], [5.336, 5.151, 7.655], [9.18, 6.871, 10.358], [7.244, 6.45, 3.487], [8.624, 1.766, 4.243], [3.303, 2.123, 4.156], [8.248, 7.112, 5.926], [9.08, 7.533, 2.312], [8.297, 2.6, 7.904], [0.374, 2.985, 10.418], [8.402, 4.239, 10.132], [10.348, 0.541, 9.105], [5.901, 2.967, 8.996], [10.084, 5.744, 4.348], [6.966, 8.873, 7.047], [5.512, 8.139, 3.294], [2.955, 8.513, 4.415], [9.074, 0.067, 1.894], [6.193, 4.771, 5.221], [6.411, 7.498, 8.983], [7.806, 9.367, 4.302], [8.345, 4.282, 2.706], [10.368, 5.734, 7.279], [0.976, 8.359, 8.789], [2.659, 3.896, 2.117], [4.957, 7.143, 5.667], [2.767, 0.176, 9.104], [0.045, 2.605, 2.645], [6.98, 0.759, 9.827], [1.389, 3.811, 5.036], [1.485, 0.646, 2.029], [0.614, 1.143, 4.991], [3.226, 5.794, 4.261], [2.893, 0.382, 6.158], [7.766, 5.438, 7.793], [3.719, 10.212, 2.723], [8.023, 2.277, 1.04], [3.521, 7.55, 8.866], [5.38, 10.318, 5.165]], "Ti": [[6.74, 9.504, 8.764], [10.289, 0.785, 3.085], [5.03, 4.798, 1.093], [9.513, 3.427, 1.4], [7.885, 5.898, 9.657], [7.595, 2.545, 9.558], [2.134, 2.293, 5.563], [3.714, 4.297, 7.972]]}}, "structure_relaxed_by_dft": {"cubic_cell_side_angstrom": 10.397, "positions_angstrom": {"Al": [[7.311, 8.14, 3.025], [9.004, 8.819, 0.913], [4.645, 1.021, 6.309], [9.999, 9.384, 8.481], [8.869, 5.915, 3.045], [0.317, 6.863, 1.05], [7.063, 0.571, 4.838], [4.489, 9.31, 4.021], [3.168, 6.923, 5.618], [9.231, 5.595, 5.966], [2.476, 8.889, 9.475], [8.408, 8.955, 5.938]], "Hf": [[3.243, 1.708, 2.21], [1.349, 1.812, 9.015], [1.928, 4.322, 0.271], [9.415, 2.019, 6.136], [1.982, 8.929, 2.362], [1.481, 5.071, 3.463], [4.596, 1.112, 9.561], [5.236, 6.056, 3.792], [6.657, 3.73, 6.987], [1.427, 9.501, 5.587], [4.76, 7.504, 10.358], [1.479, 6.417, 8.088], [6.432, 6.863, 6.958], [7.065, 3.273, 3.943], [6.947, 0.593, 1.514]], "O": [[5.057, 1.489, 1.113], [3.92, 4.823, 9.979], [1.853, 7.712, 6.454], [2.97, 5.575, 6.896], [2.981, 2.331, 10.365], [5.552, 4.118, 2.748], [6.249, 2.155, 5.722], [1.407, 6.182, 10.167], [0.099, 5.094, 1.692], [6.451, 1.371, 3.27], [8.475, 3.893, 5.688], [0.822, 2.214, 7.137], [1.516, 6.928, 2.483], [4.402, 6.252, 1.76], [10.037, 9.184, 6.686], [3.108, 8.529, 0.697], [6.367, 5.794, 0.36], [8.221, 0.417, 6.283], [0.426, 8.684, 0.913], [7.176, 8.948, 1.406], [8.501, 9.13, 9.411], [5.394, 0.451, 7.826], [5.212, 9.474, 9.97], [1.939, 4.096, 8.62], [0.508, 9.416, 3.78], [3.803, 2.65, 7.019], [5.319, 5.147, 7.645], [9.18, 6.851, 10.299], [7.22, 6.416, 3.478], [8.612, 1.744, 4.232], [3.325, 2.117, 4.166], [8.221, 7.095, 5.909], [9.06, 7.501, 2.284], [8.265, 2.593, 7.864], [0.384, 2.99, 0.014], [8.413, 4.226, 10.087], [10.301, 0.574, 9.066], [5.898, 2.982, 9.009], [10.045, 5.725, 4.35], [6.943, 8.846, 7.033], [5.484, 8.103, 3.259], [2.939, 8.496, 4.405], [9.048, 0.077, 1.876], [6.155, 4.746, 5.208], [6.393, 7.465, 8.965], [7.787, 9.328, 4.283], [8.315, 4.26, 2.699], [10.327, 5.71, 7.278], [0.976, 8.359, 8.769], [2.622, 3.867, 2.139], [4.937, 7.133, 5.643], [2.763, 0.197, 9.097], [0.039, 2.61, 2.652], [6.956, 0.762, 9.801], [1.386, 3.798, 5.036], [1.483, 0.659, 2.038], [0.624, 1.137, 4.98], [3.199, 5.785, 4.25], [2.89, 0.377, 6.152], [7.748, 5.41, 7.743], [3.721, 10.193, 2.715], [8.002, 2.268, 1.037], [3.521, 7.547, 8.823], [5.374, 10.278, 5.15]], "Ti": [[6.714, 9.487, 8.745], [10.254, 0.785, 3.091], [5.07, 4.754, 1.062], [9.487, 3.417, 1.396], [7.885, 5.882, 9.606], [7.598, 2.536, 9.535], [2.136, 2.286, 5.557], [3.7, 4.298, 7.965]]}}, "run_times": ["melt and quench on the learned potential PET-MAD-S 1.6 (with VASP's single points, to correct its pressure), 6 runs (97 to 102 atoms): 10,773 to 11,906 s each on 4 vCPUs (AMD EPYC).", "r²SCAN+rVV10 relaxation in VASP, 6 runs (97 to 102 atoms): 352 to 3,327 s each on 16 vCPUs (AMD EPYC, Intel Xeon).", "r²SCAN response to a field in VASP, 4 runs (97 to 102 atoms): 1,073 to 1,640 s each on 16 vCPUs (AMD EPYC).", "r²SCAN+rVV10 force constants in VASP, 4 runs (97 to 102 atoms): 904 to 1,972 s each on 16 vCPUs (AMD EPYC).", "r²SCAN+rVV10 elastic constants in VASP, 5 runs (97 to 102 atoms): 872 to 1,886 s each on 16 vCPUs (AMD EPYC, Intel Xeon).", "HSE06 levels in VASP, 4 runs (97 to 102 atoms): 169 to 393 s each on 16 vCPUs (AMD EPYC, Intel Xeon).", "r²SCAN optical spectrum in VASP, 4 runs (97 to 102 atoms): 404 to 990 s each on 16 vCPUs (AMD EPYC, Intel Xeon).", "r²SCAN+rVV10 elastic constants in VASP, with no result: 3,796 s on 16 vCPUs (AMD EPYC)."]}